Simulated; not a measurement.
{"formula": "Ti5Si3", "space_group": "P6_3/mcm", "property": "dilute substitutional solute", "of": {"solute": "La"}, "method": {"name": "r²SCAN supercell, relaxed in a fixed cell and corrected for its strain", "program": "dft", "known_error": "In pure non-magnetic metals, plain r²SCAN missed 22 measured heats of solution by 0.13 eV on average and up to 0.5, 32 changes of volume by 0.6 Å³ and up to 3.8, with transition metals' the worst, and 18 bindings with a vacancy by 0.07 eV and up to 0.2, and all three heats at saturation were 0.3 to 0.7 eV too high; no compound was checked."}, "notes": ["One atom of La took the place of one of Ti or Si in a supercell of 96 atoms that repeats every 10.2 Å, and the atoms were relaxed in the fixed cell. Each of three unlike sites was calculated.", "No site between the atoms was calculated. Each relaxation kept its starting symmetry, so a lower form with less would have been missed. Zero-point motion and the entropy of vibrations are left out.", "An element's sites are numbered in the order in which the structure lists them."], "caution": "Some of these results are doubtful; see the notes after them.", "values": {"replaces": "Ti", "site": ["Ti", "6g", 0.2506, 0, 0.25], "heat_of_solution_from_its_element_eV": 1.77, "chemical_potential_of_the_replaced_atom_for_that_heat_from_its_element_eV": -0.71, "heat_of_solution_at_saturation_eV": 2.28, "change_of_volume_Å3_per_solute_atom": 16.0}, "structure": {"cell": {"a": 7.445, "c": 5.112}, "sites": [["Ti", "4d", "1/3", "2/3", 0], ["Ti", "6g", 0.2506, 0, 0.25], ["Si", "6g", 0.6081, 0, 0.25]], "relaxed_in": "r²SCAN", "starting_structure": "a measured one from the Crystallography Open Database"}, "ground_state": {"method": "r²SCAN", "program": "dft", "energy_above_hull_meV_per_atom": 0, "magnetic_order": "none"}, "notes_on_the_results": {"notes": ["Its heat of solution on Ti2 is 1.77 eV, counted from double hcp La (space group P6_3/mmc). That is for the growth of the host that favours the solute most, with a chemical potential, counted from the element at 0 K, of −0.71 eV for Ti, in equilibrium with solid Ti₅Si₄ from the Materials Project. It would be 3.48 eV on Si and 3.72 eV on Ti1, in the growth that favours each. At saturation the heat on Ti2 is 2.28 eV, with chemical potentials, counted from the elements at 0 K, of −0.08 eV for La and −0.28 eV for Ti, in equilibrium with solid La₅Si₃ from the Materials Project. The higher that is, the less dissolves.", "Relaxing moves the nearest atoms: 5 Si by 0.01 to 0.23 Å outwards. By the cell's stress and the host's bulk modulus, each atom of La would swell the crystal by 16.0 Å³, or 105% of a mean atom's volume. For the fixed cell's strain, 0.05 eV has been taken off its energy there. For so large a misfit, larger cells changed the heats by up to 0.2 eV in our tests. No moment was put on the solute."]}, "run_times": {"this_property": ["Choice of a supercell: 2 s on 16 vCPUs (Intel Xeon).", "r²SCAN single point, 9 runs: from 11 s (16 atoms, 900 k-points) to 5.7 min (96 atoms, 150 k-points) on 16 vCPUs (AMD EPYC), summing to 30 min.", "r²SCAN relaxation in a fixed cell, 6 runs (96 atoms, 3×3×3 k-mesh): from 1.7 min (4 steps) to 4.6 min (10 steps) on 16 vCPUs, summing to 15 min.", "Together these used 12 vCPU-hours.", "Its runs, timed or not, include those on the perfect crystal, but not any shared ones behind its elements' energies and its competing phases."]}}